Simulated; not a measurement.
{"formula": "Fe2CoAl", "space_group": "F-43m", "property": "plasma frequency and Fermi velocity", "method": {"name": "r²SCAN", "program": "The DFT code and BoltzTraP2 26.3.1", "known_error": "In our tests on 28 metals, its plasma frequencies missed the measured ones by 13% in the median and were mostly too high, most of all in the magnets Fe and FeSn, at 1.7 and 2.6 times the measured."}, "notes": ["BoltzTraP2 interpolated the bands from 145 irreducible k-points. The sums over the Fermi surface are at 300 K, without spin–orbit coupling. The plasma frequency is Drude's, unscreened. All electrons are taken to have one mean free path λ, which isn't calculated. Correlations that make electrons heavier are left out.", "These are the figures of the magnetic order that is given, and can change much with that order.", "The remaining notes are on the crystal's structure and ground state.", "r²SCAN puts the magnetic metals Cr, Fe and Co too low in energy beside many of their compounds, so one that has been made can seem unstable, most of all where that element is among its competing phases.", "r²SCAN can give a metal moments that are too large, or that the real one lacks, and can choose the wrong order."], "values": {"plasma_frequency_eV": 6.36, "rms_fermi_velocity_1e5_m_per_s": 4.8, "resistivity_times_mean_free_path_1e-16_ohm_m2": 7.73, "spin_polarisation_of_current_percent": 71}, "structure": {"cell": {"a": 5.714}, "sites": [["Fe", "4a", 0, 0, 0], ["Fe", "4c", 0.25, 0.25, 0.25], ["Co", "4b", 0.5, 0.5, 0.5], ["Al", "4d", 0.75, 0.75, 0.75]], "relaxed_in": "r²SCAN", "starting_structure": "a calculated one from the Open Quantum Materials Database"}, "ground_state": {"method": "r²SCAN", "program": "dft", "energy_above_hull_meV_per_atom": 69, "magnetic_order": "ferromagnetic"}, "notes_on_the_results": {"notes": ["The mean plasma frequency is 5.87 eV for the majority spin and 2.44 eV for the minority spin, which add in squares. In these sums the two spins have 0.17 and 0.61 states per eV and atom, with root-mean-square velocities of 9.37 and 2.09 × 10⁵ m/s. With one relaxation time, the current's spin polarisation is 71%, in favour of the majority spin."]}, "run_times": {"this_property": ["r²SCAN single point with band energies, 3 runs (4 atoms, 17×17×17 k-mesh, spin-polarised): from 19 s (bands at 72 k-points) to 29 s (bands at 320 k-points) on 4 vCPUs (AMD EPYC), summing to 69 s.", "BoltzTraP2, band interpolation and Boltzmann transport, 2 runs (4 atoms, 6 bands): 20 s (72 irreducible k-points) and 21 s (145 irreducible k-points) on 4 vCPUs (AMD EPYC).", "Together these used 7.3 vCPU-minutes."]}}